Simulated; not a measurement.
{"capacitor": "A film of polar (Pca2₁) HfO₂ (111), 6 cation planes thick, at the polar bulk's lattice, between Cr(111) electrodes", "model": "It's a periodic stack at 0 K, which starts as one domain with abrupt, coherent interfaces, though the search may move their outermost anions. One slab of the electrode joins the film's top to the next image's bottom, which shorts the capacitor. The cell's area is 44.9 Å², each plane has 4 of the film's cations, and the electrodes are strained onto it. Unless a change is named, the film starts stoichiometric, with each face ending in a whole plane of O, one for each outermost cation. Its polar axis is at about 55° to its normal. Polarisation is counted from the cubic fluorite's, with every O kept between its two planes of cations.", "method": "Plane-wave PAW DFT in VASP 6.6.1 at 520 eV, with 4 irreducible k-points, Gaussian smearing of 0.15 eV and no spin. For each face the learned potential PET-MAD proposed structures, from a basin-hopping search of the registry and the outermost atoms' places, at one orientation of the electrode. Where it found several low ones, they were ranked by three DFT steps each, in a film of 4 cation planes whose middle was held as in the bulk. The whole stack's atoms and its third cell vector were then relaxed in r²SCAN+rVV10, with PET-MAD proposing the steps. Every other method is a single point on that structure. A barrier is the distance from the Fermi level to the film's band edge, extrapolated to its outermost cations along the straight line of the electrostatic potential at its middle's atoms, whose slope is the field. In a polar (001) fluorite that line is fitted with a tail from each face, which falls to 31% a plane, so its field is the one that the middle would have without the faces' distortions. r²SCAN+rVV10's edges are those of a crystal that repeats the film's middle, on a Γ-centred mesh and without spin–orbit coupling. Each other method's edges are those, moved by its difference from r²SCAN+rVV10 in the bulk. r²SCAN+rVV10, PBEsol, LDA and RPBE, whose gaps are too small, are each self-consistent in the whole stack. The values with HSE06's edges keep r²SCAN+rVV10's potential and Fermi level in the stack. The polarisation is the Berry phase of the crystal that repeats the middle, and the displacement field adds the electrons' response to the film's field, by PBEsol's optical permittivity. A layer's offset is null where it lacks a fifth or more of the bulk's anions. A contact is a pair within 1.2 times the sum of its covalent radii, and isn't a bond where anions lie between two metals.", "known_errors": "These ideal interfaces miss our marks against measured ones, which are rough, oxidised and full of defects. Our 52 barriers with HSE06's edges are a mean of 0.6 eV (28%) off, counting three that we couldn't calculate as wholly wrong, and their changes between electrodes 0.47 eV (94%), with 71% of signs right. In GaN the Fermi level always came out too near the valence band, by up to 1.2 eV. In our own tests, HSE06 in the whole stack differed from its edges alone by a mean of 0.15 eV, and by up to 0.7 (25%). An electrode twice as thick moved two stacks' barriers by up to 0.07 eV (3%), and Quantum ESPRESSO matched VASP's PBEsol barriers to a mean of 0.01 eV (under 1%). The barriers' changes on switching also miss our mark. Eight are a mean of 0.7 eV (130%) from measured ones, which is worse than guessing no change. SrRuO₃'s screening length on BaTiO₃ is 2.1 and 3.4 times two measured ones. An electrode twice as thick moved two stacks' changes by 0.05 eV (14 and 10%). Faces of nearly the same energy can have very different barriers, and the search can miss a lower one. Between HfO₂, Hf₀.₅Zr₀.₅O₂ and ZrO₂ on one electrode, beyond the usual shift between those films, 30% of the barriers differed by over 0.25 eV (14% of their mean), and the worst by 2.5 eV, which can reverse the change on switching. So such a difference may come from the face that was found, and not from the film or electrode.", "numerical_checks": "The relaxation took 6 DFT points, and left a largest force of 0.029 eV/Å. A single point with spin ended with moments of up to 2.33 µB, on Cr, and an energy 3.299 eV a cell lower. A finer k-mesh moves PBEsol's barriers by up to 0.001 eV (0.0% of its gap), and the voltage across the film from 0.407 to 0.405 V (by 0%). Spin moves r²SCAN+rVV10's barriers by up to 0.137 eV (2.8% of its gap), and the voltage across the film from 0.463 to 0.581 V (by 26%).", "doubts": ["The electrode is strained by up to 5.6%."], "the_film's_bulk": {"lattice": "stress-free", "atoms_in_its_cell": 12, "that_cell's_r²SCAN+rVV10_edges_A": [5.221, 5.012, 5.035], "angles_deg": [90.0, 90.0, 90.0], "gaps_eV": {"r²SCAN+rVV10": 4.95, "PBEsol": 4.36, "LDA": 4.28, "RPBE": 4.54, "TASK": 5.82, "HSE06": 6.12}, "the_polar_phase's_r²SCAN+rVV10_polarisation_across_the_film_uC_per_cm2": 32.0, "its_PBEsol_optical_permittivity": 5.09}, "the_electrodes": {"crystal": "bcc Cr", "face": "Cr(111)", "r²SCAN+rVV10_bulk_a_b_c_A": [2.82, 2.82, 2.82], "principal_strains_to_fit_the_film_percent": [5.6, 2.8], "atomic_planes": 10, "atoms_in_its_first_plane": {"Cr": 3}}, "on_switching": {"about": "The downward state is the upward one inverted. Each polarity has its own lowest interfaces, so these include any change in their bonding or registry, which a real electrode may not follow. The effective screening length is ε₀ times the barrier's change over the displacement field's, and is negative where that bonding outweighs the imperfect screening.", "either_electrode": {"electron_barrier_with_the_polarisation_pointing_away_less_towards_it_eV": {"r²SCAN+rVV10": -0.46, "PBEsol": -0.41, "LDA": -0.39, "RPBE": -0.43, "the_methods_agree_in_sign": "yes", "PBEsol_on_a_finer_k-mesh": -0.41, "r²SCAN+rVV10_with_spin": -0.58}, "r²SCAN+rVV10_effective_screening_length_A": -0.052}}, "polarised_upwards": {"outcome": "It stays polar, with 118% of the bulk's polarisation across its middle.", "between_the_outermost_cation_planes_A": 14.66, "barriers_at_the_bottom_and_top_eV": {"HSE06's edges on r²SCAN+rVV10's line-up": {"for_electrons": [1.8, 2.26], "for_holes": [4.37, 3.9]}, "r²SCAN+rVV10": {"for_electrons": [1.38, 1.84], "for_holes": [3.62, 3.16]}, "PBEsol": {"for_electrons": [1.17, 1.58], "for_holes": [3.24, 2.83]}, "LDA": {"for_electrons": [1.1, 1.49], "for_holes": [3.22, 2.84]}, "RPBE": {"for_electrons": [1.27, 1.7], "for_holes": [3.32, 2.89]}, "PBEsol_on_a_finer_k-mesh": {"for_electrons": [1.17, 1.58], "for_holes": [3.24, 2.84]}, "r²SCAN+rVV10_with_spin": {"for_electrons": [1.24, 1.82], "for_holes": [3.76, 3.18]}}, "upward_field_in_the_film_MV_per_cm": {"r²SCAN+rVV10": 3.2, "PBEsol": 2.8, "LDA": 2.6, "RPBE": 2.9}, "r²SCAN+rVV10_in_the_middle": {"upward_polarisation_of_its_structure_at_no_field_uC_per_cm2": 37.8, "upward_displacement_field_uC_per_cm2": 39.2, "strain_across_the_film_percent": -0.1}, "r²SCAN+rVV10_cation_planes_from_the_bottom": {"height_A": [0.0, 2.94, 5.87, 8.81, 11.74, 14.66], "cations'_offset_above_their_layer's_anions_A": [0.17, 0.2, 0.19, 0.19, 0.2, 0.25], "that_offset_in_the_bulk_A": [0.17, 0.17, 0.17, 0.17, 0.17, 0.17], "states_at_the_Fermi_level_per_eV_and_cation": [0.072, 0.0036, 0.0002, 0.00033, 0.0056, 0.12], "nearest_phase_of_each_layer": ["polar upwards", "polar upwards", "polar upwards", "polar upwards", "polar upwards", "polar upwards, but distorted"], "cations'_mean_Bader_charge_e": [2.52, 2.66, 2.66, 2.66, 2.66, 2.42]}, "r²SCAN+rVV10_interfaces": {"bottom": {"outermost_cations_to_the_electrode's_first_plane_A": 2.37, "that_plane's_buckling_A": 0.2, "outermost_non-metals'_heights_beyond_those_cations_A": {"O": [0.5, 0.64, 1.08, 1.24]}, "contacts_from_the_film_to_the_electrode": [{"pair": "O–Cr", "per_nm2": 15.6, "shortest_and_mean_A": [1.9, 2.03]}, {"pair": "Hf–Cr", "per_nm2": 31.2, "shortest_and_mean_A": [2.82, 3.3]}], "Bader_charge_of_the_electrode's_nearer_half_e_per_nm2": 2.8, "outermost_non-metals'_mean_Bader_charges_e": {"O": -1.33}, "search": "PET-MAD relaxed 192 structures, and DFT tried 4. In J/m² over the chosen one they had 0.00, 0.28, 0.12, 0.21 in r²SCAN+rVV10, roughly, and 0.00, 0.19, 0.23, 0.25 on PET-MAD."}, "top": {"outermost_cations_to_the_electrode's_first_plane_A": 2.4, "that_plane's_buckling_A": 0.09, "outermost_non-metals'_heights_beyond_those_cations_A": {"O": [-0.39, 0.5, 0.62, 1.03]}, "contacts_from_the_film_to_the_electrode": [{"pair": "O–Cr", "per_nm2": 8.9, "shortest_and_mean_A": [1.84, 1.97]}, {"pair": "Hf–Cr", "per_nm2": 31.2, "shortest_and_mean_A": [2.74, 3.27]}], "Bader_charge_of_the_electrode's_nearer_half_e_per_nm2": 0.3, "outermost_non-metals'_mean_Bader_charges_e": {"O": -1.33}, "search": "PET-MAD relaxed 192 structures, and DFT tried 4. In J/m² over the chosen one they had 0.00, 0.10, 0.03, 0.19 in r²SCAN+rVV10, roughly, and 0.00, 0.05, 0.11, 0.17 on PET-MAD."}}, "r²SCAN+rVV10_structure": {"formula": "O48Hf24Cr30", "cell_A": [[-3.471, 6.199, 0.0], [-7.237, 0.0, 0.0], [0.085, 2.354, 26.197]], "only_these_atoms_are_printed": "those from 0.7 Å inside the outermost cations' planes to 3.7 Å outside", "atoms_x_y_z_A": "Cr -5.33 3.26 -3.20; Cr -8.66 5.44 -3.03; Cr -1.61 1.27 -2.95; Cr -3.27 3.71 -2.49; Cr -6.48 1.47 -2.34; Cr -6.32 5.06 -2.29; O -8.00 4.70 -1.24; O -0.94 1.62 -1.08; O -3.35 4.12 -0.64; O -5.67 1.18 -0.50; O -5.60 5.28 -0.32; Hf -3.60 6.10 -0.18; Hf -5.16 3.14 0.01; Hf -3.96 0.04 0.06; Hf -8.85 3.21 0.11; O -3.39 1.97 0.51; O -5.00 5.47 14.06; O -8.57 3.54 14.27; Hf -6.71 4.32 14.48; Hf -3.22 4.17 14.58; Hf -0.97 1.29 14.68; Hf -4.88 1.36 14.92; O -10.00 6.17 15.16; O -2.88 1.81 15.28; O -4.99 3.46 15.70; Cr -9.86 5.86 17.00; Cr -2.70 1.56 17.09; Cr -6.43 3.57 17.09; Cr -3.98 3.69 17.59; Cr -7.51 5.68 17.62; Cr -7.63 1.61 17.71; Cr -5.10 5.71 18.35"}}, "notes_on_the_results": {"doubts": ["In this stack, spin moves r²SCAN+rVV10's barriers by up to 0.137 eV (2.8% of its gap), and the voltage across the film from 0.463 to 0.581 V (by 26%)."]}, "run_times": ["r²SCAN+rVV10 relaxation of the film's bulk crystal in VASP (12 atoms): 676 s on 32 vCPUs (AMD EPYC).", "r²SCAN+rVV10, PBEsol, LDA, RPBE, TASK band edges of the film's bulk crystal in VASP (12 atoms): 71 s on 32 vCPUs (AMD EPYC).", "HSE06 band edges of the film's bulk crystal in VASP (12 atoms): 1,942 s on 32 vCPUs (AMD EPYC).", "r²SCAN+rVV10 Berry phases and PBEsol optical permittivity of the film's bulk crystal in VASP (12 atoms): 841 s on 32 vCPUs (AMD EPYC).", "r²SCAN+rVV10 relaxation of an electrode's bulk crystal in VASP (2 atoms): 142 s on 16 vCPUs (AMD EPYC).", "search for an interface's structure with the learned potential PET-MAD, 2 runs (66 atoms): 372 to 403 s each on 32 vCPUs (AMD EPYC).", "first relaxation of a capacitor with the learned potential PET-MAD, 8 runs (78 to 102 atoms): 12 to 28 s each on 8 vCPUs (AMD EPYC, Intel Xeon).", "r²SCAN+rVV10 relaxation of a capacitor in VASP, with steps from PET-MAD, 8 runs (78 to 102 atoms): 1,048 to 2,623 s each on 32 vCPUs (AMD EPYC, Intel Xeon).", "r²SCAN+rVV10 single point of a capacitor in VASP, with Bader charges by critic2 (102 atoms): 1,121 s on 32 vCPUs (AMD EPYC).", "PBEsol, LDA, RPBE single points of a capacitor in VASP (102 atoms): 1,226 s on 32 vCPUs (AMD EPYC).", "PBEsol single point of a capacitor in VASP (102 atoms): 1,412 s on 32 vCPUs (Intel Xeon).", "r²SCAN+rVV10 single point of a capacitor with spin in VASP (102 atoms): 4,898 s on 32 vCPUs (Intel Xeon).", "single points of a capacitor in VASP, with no result: 1,844 s on 32 vCPUs (AMD EPYC).", "r²SCAN+rVV10 band edges and Berry phase of a crystal that repeats the film's middle in VASP (12 atoms): 75 s on 32 vCPUs (AMD EPYC)."]}